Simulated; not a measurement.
{"formula": "Sc4NiGa", "space_group": "P2_1/m", "property": "orbital make-up of the electronic states", "method": {"name": "r²SCAN, with Löwdin's projections of the states", "program": "our DFT code", "known_error": "In our tests on 61 crystals, our DFT code and VASP agreed within 0.05 eV on a centre and 1 point on a share nine times in ten, but another choice of orbitals often changes a share by 10 to 60% of itself, and typically moves a centre by 0.1 eV, or by 0.3 for an early metal's d and 0.7 for a metal's p."}, "notes": ["Our DFT code projects the states on free atoms' orbitals, made orthogonal by Löwdin's method, and our own script averages over energy, so counts and shares are approximate.", "A shell's centre is the mean energy of the middle 80% of its filled states, over all its element's atoms, and its marks are the means around their 10% and 90% points. Its count includes its share of the bonds, so a formally empty shell has one too.", "Energies are from the Fermi level, and states are counted down to −12 eV, or −17 for Sc 3d, Ga 4s and Ga 4p. A shell may have gaps between its marks, so its centre is a mean and needn't be a level. Weight in a distant band can pull a mark far out, and the centre too.", "Densities of states are of both spins, and are converged to about 5%, except beside narrow peaks and in dips. Those at the Fermi level are averaged over about 0.1 eV, so beside a steep edge they take in its tail.", "The rest of the states lies in shells that aren't named, such as most elements' outer s, or in no orbital, as between the atoms. Most metals' empty p shells aren't projected on, so their neighbours' counts and shares take in part of that weight.", "The d shell of Sc is wide enough to take in part of the neighbours' states, so its weight in the filled states and at the Fermi level can be too high."], "structure": {"cell": {"a": 4.75, "b": 6.331, "c": 7.895, "beta": 97.13}, "sites": [["Sc", "2e", 0.1716, 0.25, 0.0652], ["Sc", "2e", 0.7739, 0.25, 0.6069], ["Sc", "4f", 0.3125, 0.5077, 0.76], ["Ni", "2e", 0.6813, 0.25, 0.9296], ["Ga", "2e", 0.2336, 0.25, 0.4195]], "relaxed_in": "r²SCAN", "starting_structure": "a calculated one from the Alexandria database"}, "values": {"filled_shells": {"Sc 3d": {"electrons_per_atom": 1.9, "centre_eV": -1.41, "lower_mark_eV": -3.4, "upper_mark_eV": -0.2}, "Ni 3d": {"electrons_per_atom": 8.8, "centre_eV": -2.13, "lower_mark_eV": -2.6, "upper_mark_eV": -1.3}, "Ga 4s": {"electrons_per_atom": 1.3, "centre_eV": -6.37, "lower_mark_eV": -7.3, "upper_mark_eV": -3.8}, "Ga 4p": {"electrons_per_atom": 2.9, "centre_eV": -1.86, "lower_mark_eV": -3.6, "upper_mark_eV": -0.6}}, "states_at_the_fermi_level_per_eV_per_atom": 0.77, "mean_states_per_eV_per_atom_in_ranges_from_the_fermi_level": {"−1.5 to 0 eV": 0.8, "−0.3 to 0 eV": 1.01, "0 to 0.3 eV": 0.72, "0 to 1.5 eV": 1.04}, "shares_at_the_fermi_level_percent": {"Sc 3d": 72, "Ni 3d": 7, "Ga 4p": 6, "the rest": 15}, "states_at_the_fermi_level_per_eV_per_atom_of_its_element": {"Sc 3d": 0.83, "Ni 3d": 0.32, "Ga 4s": 0.013, "Ga 4p": 0.28}}, "ground_state": {"method": "r²SCAN", "program": "our DFT code", "energy_above_hull_meV_per_atom": 77, "magnetic_order": "none"}, "notes_on_the_results": {"notes": ["Within 1.5 eV of the Fermi level the density of states, per eV and atom and averaged over about 0.1 eV, is highest (1.56) at +0.90 eV. Within 1.5 eV of the Fermi level it is lowest (0.54) at −1.40 eV."]}, "run_times": {"this_property": ["Our DFT code, r²SCAN single point with density of states (12 atoms, 240 k-points, 1,386-point k-mesh for the density of states): 46 s on 16 vCPUs (AMD EPYC)."]}}